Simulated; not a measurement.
{"formula": "Ca2FeTaO6", "space_group": "P2_1/c", "property": "band gap", "method": {"name": "HSE06, without phonons or spin–orbit coupling, but for the values that name the coupling", "program": "dft", "known_error": "In our tests on 44 magnetic insulators of 3d metals, HSE06 missed the measured gap, mostly an edge of absorption, by 0.7 eV on average, and was usually too wide."}, "notes": ["Whether the gap is direct is judged in the zone of the magnetic cell, which is twice as large as the crystal's primitive cell and folds its bands.", "Excitations within a partly filled d shell can absorb light far below this gap.", "That is with the moments along c, and is only an estimate, since a magnet's band edges may be other states in the two methods.", "The remaining notes are on the crystal's structure and ground state.", "r²SCAN+U can choose the wrong magnetic order, or give one to a crystal that really has none."], "caution": "The crystal's structure or ground state is in some doubt; see the notes after the results.", "values": {"band_gap_eV": 3.69, "gap_type": "indirect", "least_direct_gap_eV": 3.73, "band_gap_with_spin_orbit_eV": 3.68, "sizes_of_the_largest_moments_within_atomic_spheres_μB": {"Fe": 4.07}}, "structure": {"cell": {"a": 5.428, "b": 5.566, "c": 9.441, "beta": 124.91}, "sites": [["Ca", "4e", 0.2371, 0.0486, 0.7486], ["Fe", "2a", 0, 0, 0], ["Ta", "2d", 0.5, 0, 0.5], ["O", "4e", 0.1612, 0.2026, 0.4546], ["O", "4e", 0.2511, 0.7089, 0.4518], ["O", "4e", 0.3417, 0.0272, 0.2523]], "relaxed_in": "r²SCAN+U (U = 2.5 eV on Fe)", "starting_structure": "a guess, made by putting other elements into another crystal's structure, and relaxing or resizing it with learned potentials"}, "ground_state": {"method": "r²SCAN+U", "program": "dft", "energy_above_hull_meV_per_atom": 0, "band_gap_eV": 2.71, "band_gap_with_spin_orbit_eV": 2.69, "magnetic_order": "antiferromagnetic"}, "notes_on_the_results": {"notes": ["The gap with spin–orbit coupling is HSE06's, less the 0.01 eV that the coupling takes from the gap in r²SCAN+U on this structure.", "The remaining notes are on the crystal's structure and ground state.", "Learned potentials relaxed some other structures of this formula and put them higher, and DFT didn't calculate them, so one may still be lower."]}, "run_times": {"this_property": ["HSE06 single point with band energies (40 atoms, 16 k-points, bands at 3 k-points, spin-polarised): 2.0 min on 16 vCPUs (AMD EPYC)."]}}